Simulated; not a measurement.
{"series": "Loss of OiPr from Ta(OiPr)Z4 as a radical, in the gas", "what_changes": "the ligand Z, which stays", "about": "These values are gathered from the members' own records, and the series may have further members that aren't given here. A pair of members is compared in the methods that have both. The methods disagree on it if two put it in opposite orders, each by more than any stated margin, and it's otherwise too close to tell if one is within that margin. Signs are counted likewise. A percentage is null where the mean size is within the margin. Agreement between methods doesn't show that they're right.", "quantities": [{"quantity": "the reaction's enthalpy at 298 K, in kJ/mol", "methods_and_checks": ["Single points, in Gaussian bases, on PBE0-D3(BJ) structures, with shared vibrational and spin–orbit terms. CCSD(T) is in a triple-zeta basis, with MP2's correction to quadruple zeta. A member may never have been made. The check that follows covers only the members that are marked as within it. On 30 measured transition metals' bond enthalpies (nearly all to F, Cl or methyl, and none of them to Zr or Hf), ωB97M-V is off by a mean of 18 kJ/mol (4.8%), and passes the marks that were set beforehand."], "members": [{"member": "TaF4(OiPr) (Z = F)", "ωB97M-V": 446.2, "PBE0-D3(BJ)": 436.4, "r²SCAN-D4": 439.3, "ωB97M(2)": 460.0, "CCSD(T)": 467.4}, {"member": "TaCl4(OiPr) (Z = Cl)", "ωB97M-V": 390.4, "PBE0-D3(BJ)": 386.9, "r²SCAN-D4": 392.3, "ωB97M(2)": 411.7, "CCSD(T)": 415.0}], "agreement": {"margin": 4.0, "all methods": {"on_each_member's_sign": {"agree": 2, "disagree": 0}, "on_each_pair's_order": {"agree": 1, "disagree": 0}}, "PBE0-D3(BJ) against ωB97M-V": {"on_each_member's_sign": {"agree": 2, "disagree": 0}, "on_each_pair's_order": {"agree": 1, "disagree": 0}, "mean_difference": -6.65, "mean_absolute_difference_as_percent_of_the_mean_size": 1.6, "mean_absolute_difference_in_changes_between_members_as_percent_of_their_mean_size": 11.3}, "r²SCAN-D4 against ωB97M-V": {"on_each_member's_sign": {"agree": 2, "disagree": 0}, "on_each_pair's_order": {"agree": 1, "disagree": 0}, "mean_difference": -2.5, "mean_absolute_difference_as_percent_of_the_mean_size": 1.1, "mean_absolute_difference_in_changes_between_members_as_percent_of_their_mean_size": 15.8}, "ωB97M(2) against ωB97M-V": {"on_each_member's_sign": {"agree": 2, "disagree": 0}, "on_each_pair's_order": {"agree": 1, "disagree": 0}, "mean_difference": 17.6, "mean_absolute_difference_as_percent_of_the_mean_size": 4.2, "mean_absolute_difference_in_changes_between_members_as_percent_of_their_mean_size": 13.4}, "CCSD(T) against ωB97M-V": {"on_each_member's_sign": {"agree": 2, "disagree": 0}, "on_each_pair's_order": {"agree": 1, "disagree": 0}, "mean_difference": 22.9, "mean_absolute_difference_as_percent_of_the_mean_size": 5.5, "mean_absolute_difference_in_changes_between_members_as_percent_of_their_mean_size": 6.1}}}, {"quantity": "the length of the bond that breaks, in Å", "methods_and_checks": ["Relaxed in PBE0-D3(BJ), in the DFT code. On 33 measured gas-phase bond lengths, PBE0-D3(BJ) is off by a mean of 0.009 Å (0.5%), and passes the marks that were set beforehand."], "members": [{"member": "TaF4(OiPr) (Z = F)", "PBE0-D3(BJ)": 1.812}, {"member": "TaCl4(OiPr) (Z = Cl)", "PBE0-D3(BJ)": 1.809}]}]}